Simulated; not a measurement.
{"formula": "Sc2Cr2O7", "space_group": "C2/m", "property": "electric field gradients and quadrupole couplings", "method": {"name": "r²SCAN+U (U = 1 eV on Cr)", "program": "dft", "known_error": "In our tests on 74 crystals, none a known magnet or with a U, 83 quadrupole couplings lay typically 10% from the measured ones, but small ones can be far off, and in four salts with nearly degenerate d orbitals Fe's Mössbauer splittings were mostly 1.6 to 3 times too large."}, "notes": ["The gradients are for atoms at rest. Vzz is the tensor's principal value of largest size. A coupling is the size of eQVzz/h, for the isotope's tabulated quadrupole moment Q (Stone, IAEA, INDC(NDS)-0833, 2021). A site's number counts its element's sites in the structure's order.", "The gradients are those of the magnetic state, whose order, uneven filling of the orbitals or slight distortion can give a site a gradient or an asymmetry that the structure's symmetry forbids. Where it makes a site's atoms differ, the largest is given. An NQR line leaves out the hyperfine field of that order, which would split it.", "The remaining notes are on the crystal's structure and ground state.", "In our tests on oxides, the gap in r²SCAN with a U missed measured ones by 0.5 eV on average, and was about as often too wide as too narrow.", "r²SCAN+U can choose the wrong magnetic order, or give one to a crystal that really has none."], "caution": "Some of these results are doubtful; see the notes after them.", "values": {"sites": {"Sc": {"Vzz_1e21_V_per_m2": -2.35, "asymmetry": 0.77, "Vzz_axis": "at 50° to its shortest bond (to O)", "isotope": "45Sc", "quadrupole_coupling_size_MHz": 12.5, "highest_NQR_line_MHz": 2.51}, "Cr": {"Vzz_1e21_V_per_m2": -6.3, "asymmetry": 0.06, "isotope": "53Cr", "quadrupole_coupling_size_MHz": 22.9, "highest_NQR_line_MHz": 11.4}, "O1": {"Vzz_1e21_V_per_m2": 6.11, "asymmetry": 0.0, "isotope": "17O", "quadrupole_coupling_size_MHz": 3.78, "highest_NQR_line_MHz": 1.14}, "O2": {"Vzz_1e21_V_per_m2": 4.32, "asymmetry": 0.37, "isotope": "17O", "quadrupole_coupling_size_MHz": 2.67, "highest_NQR_line_MHz": 0.782}, "O3": {"Vzz_1e21_V_per_m2": 4.89, "asymmetry": 0.85, "isotope": "17O", "quadrupole_coupling_size_MHz": 3.03, "highest_NQR_line_MHz": 0.821}}}, "structure": {"cell": {"a": 6.26, "b": 8.903, "c": 5.022, "beta": 100.47}, "sites": [["Sc", "4g", 0, 0.3115, 0], ["Cr", "4i", 0.2535, 0, 0.3944], ["O", "2c", 0, 0, 0.5], ["O", "4i", 0.4302, 0, 0.7264], ["O", "8j", 0.2291, 0.1686, 0.2021]], "relaxed_in": "r²SCAN+U (U = 1 eV on Cr)", "starting_structure": "a calculated one from the Alexandria database"}, "ground_state": {"method": "r²SCAN+U", "program": "dft", "energy_above_hull_meV_per_atom": 71, "magnetic_order": "antiferromagnetic"}, "notes_on_the_results": {"notes": ["Where the asymmetry is near 1, Vzz's sign and axis say little.", "The remaining notes are on the crystal's structure and ground state.", "The electrons with a U may settle in several states, and this is the lowest that a search found in this cell."]}, "run_times": {"this_property": ["r²SCAN+U single point with electric field gradients (22 atoms, 160 k-points, spin-polarised): 28 s on 16 vCPUs (AMD EPYC)."]}}